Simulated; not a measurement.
{"formula": "PuOs2", "space_group": "P6_3/mmc", "property": "optical response and colour of a metal", "method": {"name": "r²SCAN", "program": "dft", "known_error": "In our tests on 21 metals, its reflectance near 633 nm missed the measured one by 4 percentage points in the median, but by 19 to 28 in copper, TiN and AuAl₂, and in an earlier test by 38 in VN."}, "notes": ["The spectrum is that of independent particles, without local fields or spin–orbit coupling. The free electrons' damping isn't calculated, but taken as 0.1 eV. The transitions between bands are smeared by 0.1 eV, and their lifetimes, which would smooth peaks and dips, are left out.", "A reflectance is a flat surface's at normal incidence, and the colour is that of its mirror reflection in daylight. They and ε are means over polarisations. The film is free-standing and has that mean ε, and the sunlight is AM1.5G. The sphere is far smaller than the wavelength, and a value for a range is a mean over photon energy.", "These are the figures of the magnetic order that is given, and can change much with that order. The plasma energy and colour can be far off if the moments are false. Correlation, which makes the electrons of a narrow f band heavier, is left out, so the real plasma energies are probably lower. r²SCAN misplaces the f levels of Pu, so the transitions from or to them are unreliable.", "The lowest plasmon is taken as the first energy at which ε₁ rises through zero with an ε₂ under 2, or under 5 if that zero is sharp. The strongest peak of energy loss can lie far higher. Over 8 eV ε₁ often grazes zero, so the plasmon can be many eV wide, and another zero could have counted. Its energy hasn't been tested against measurement.", "The remaining notes are on the crystal's structure and ground state.", "A partly filled 5f shell has several states in r²SCAN, and a calculation can end in one that is up to 0.1 eV per atom above the lowest, with another gap and another ranking of the magnetic orders. In our tests, r²SCAN's volumes for metals with moments on plutonium ran from 6% too small to 10% too large.", "The ground state's moments on plutonium are the spins alone, without the orbital moments that spin–orbit coupling brings. The real moments on plutonium, and their order, may be quite different, and in many such metals they vanish.", "DFT can miss strong correlation in the 5f bands of plutonium, so the real states at the Fermi level may be quite different.", "r²SCAN can give a metal moments that are too large, or that the real one lacks, and can choose the wrong order."], "values": {"unscreened_plasma_energy_of_free_electrons_eV": 2.9, "least_unscreened_plasma_energy_over_polarisations_eV": 2.63, "polarisation_of_plasmon_and_onset": "along c", "lowest_plasmon_eV": 15.55, "interband_onset_eV": null, "reflectance_percent": {"450 nm": 59, "550 nm": 61, "633 nm": 63, "650 nm": 63}, "permittivity_at_633_nm": {"ε1": -1.1, "ε2": 34}, "interband_ε2": {"0.5 eV": 70, "0.75 eV": 67, "1 eV": 65, "1.25 eV": 58, "1.5 eV": 47, "2 eV": 34, "3 eV": 21, "5 eV": 11}, "plasmonic_quality_−ε1/ε2_at_633_nm": 0.03, "colour_CIELAB": {"L*": 83, "a*": 0, "b*": 2, "C*": 2}, "sunlight_absorbed_by_an_opaque_piece_percent": 36, "daylight_through_a_10_nm_film_percent": 13, "width_of_hyperbolic_range_eV": 0.0, "absorption_of_a_small_sphere_in_water_um2_per_um3": {"400 to 700 nm": 9.9, "700 to 1350 nm": 2.8}, "mean_interband_ε2_from_800_to_2500_nm": 62}, "structure": {"cell": {"a": 5.329, "c": 8.773}, "sites": [["Pu", "4f", "1/3", "2/3", 0.0688], ["Os", "2a", 0, 0, 0], ["Os", "6h", 0.8295, 0.659, 0.25]], "relaxed_in": "r²SCAN", "starting_structure": "a calculated one from the Materials Project"}, "ground_state": {"method": "r²SCAN", "program": "dft", "energy_above_hull_meV_per_atom": 0, "magnetic_order": "ferrimagnetic"}, "notes_on_the_results": {"notes": ["The free electrons' plasma energy is 2.90 eV (2.6 across c and 3.4 along c). The plasmon is given for light polarised along c, where the crystal conducts best. That polarisation's ε₁ first rises through zero at 0.50 eV, but with an ε₂ of 68 that is too damped to count as a plasmon. The lowest zero that is sharp, or has little loss, is the plasmon at 15.55 eV.", "For light polarised along c, the ε₂ of the transitions between bands is already over 1 at 0.3 eV, the lowest energy that is looked at, so no onset is given. A clear window, in which it stays under 1 just above the plasmon, is looked for only where the plasmon lies under 5 eV.", "At 633 nm, by axis, ε is −2.2 + 35i across c and 1.1 + 33i along c. Depending on the polarisation, it reflects 63% across c and 61% along c, a contrast of 2 points.", "The absorption of a small sphere of it in water has no strong, clear peak between 0.5 and 5 eV, but rises to 49 μm² per μm³ by 5 eV. The sphere's plasmon needs ε₁ near −3.5 and a small ε₂.", "From 1.35 eV to 1.54 eV, ε₁ is negative for one polarisation and positive for another, and that is the widest of several such stretches. But to count as hyperbolic it has to be larger in size than ε₂ in both, and no such range is 0.05 eV wide. Within that stretch it comes nearest at 1.48 eV, where ε is −2.3 + 47i across c and 2.9 + 51i along c."]}, "run_times": {"this_property": ["r²SCAN single point with independent-particle optics (12 atoms, 600 k-points, 152 empty bands, spin-polarised): 52 min on 16 vCPUs (AMD EPYC)."]}}